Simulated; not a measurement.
{"title": "Pt dissolved in Zr", "series": ["Guests in Zr, on the host's site", "Pt in elemental metals, on the host's site"], "method": "Plane-wave PAW DFT in our DFT code, in a neutral periodic cell of the ideal crystal, of fixed size, at 0 K, with no zero-point energy or spin–orbit coupling. The learned potential PET-MAD-S 1.6 proposed starting structures, and gives none of the values. r²SCAN relaxed them with quicker settings: a 2×2×2 k-mesh, a smearing of 0.2 eV, coarser grids, larger cores for a host's late metals, and plane waves that fade out around 390 eV. r²SCAN's energies are single points at those structures, on a 5×5×4 mesh (interpolated from a coarser one) with that cutoff at 570 eV and a search for lower electronic and magnetic states, and are extrapolated from a smearing of 0.1 eV to none. PBEsol, RPBE and optB86b-vdW gave single points on the coarse mesh, with spin only where r²SCAN has moments and with those structures stretched to each one's own lattice, and take r²SCAN's correction for the mesh.", "definitions": "A solution energy is that of putting one guest atom in the crystal, and is positive where that costs energy. The guest comes from face-centred cubic Pt. A removed host atom joins the host. A relaxation volume is by how much the defect would swell the crystal at a fixed shape (which the bulk modulus also assumes), from the cell's pressure. The strain energy is roughly what that swelling would take off the solution energy, and hasn't been taken off. A route's highest saddle includes the making of any vacancy, and so is its activation energy in equilibrium, along its easiest direction. Routes and sites that aren't listed aren't compared, and may be lower.", "known_errors": "These solution energies haven't been checked against measurements. In metals, solutes' activation energies by vacancies were on average 6% off the measured ones, and their differences 74%. That misses our mark for the differences. In tests, a final mesh 1.6 times as dense moved 9 solution energies by 0.03 eV on average (0.9% of their size, and 0.06 eV at most). Cells of twice the size moved 15 solution energies by 0.05 eV on average (1.4% of their size, and 0.19 eV at most). VASP in our DFT code's place moved 9 solution energies by 0.01 eV on average (0.3% of their size, and 0.03 eV at most).", "host": {"name": "Zr", "structure": "hexagonal close-packed", "space_group": "P6_3/mmc (194)", "r²SCAN lattice constants, Å": [3.245, 3.245, 5.155], "r²SCAN bulk modulus, GPa": 95, "supercell": "96 sites, at least 12.98 Å from their images"}, "sites": {"on the Zr site": {"solution energy, eV": {"r²SCAN": -1.24, "PBEsol": -1.26, "RPBE": -1.19, "optB86b-vdW": -1.3}, "agreement": "r²SCAN, PBEsol, RPBE and optB86b-vdW put it from -1.30 to -1.19 eV, a spread of 9% of r²SCAN's value.", "in r²SCAN": {"guest's nearest atoms' distances, Å": {"Zr": [3.07, 3.07, 3.08, 3.08, 3.08, 3.08, 3.19, 3.2, 3.2, 3.21, 3.22, 3.22]}, "guest's moment, μB": 0.0, "relaxation volume, Å³": -13.7, "those distances in the perfect crystal, Å": {"Zr": [3.19, 3.19, 3.19, 3.19, 3.19, 3.19, 3.24, 3.24, 3.24, 3.24, 3.24, 3.24]}, "guest's distance from the site, Å": 0.01, "largest move of a host atom, Å": 0.11, "strain energy of the fixed cell, eV": 0.02, "atoms around the guest (x y z from it, Å)": "Zr 1.56 -0.90 -2.49; Zr -1.57 -0.90 -2.48; Zr 1.56 -0.90 2.49; Zr -0.01 1.81 -2.49; Zr -1.57 -0.90 2.49; Zr -0.01 1.81 2.49; Zr 1.53 -2.81 0.01; Zr 3.20 0.07 0.00; Zr 1.65 2.74 0.00; Zr -1.56 -2.81 0.00; Zr -1.68 2.75 0.00; Zr -3.22 0.07 0.01"}}}, "compared": {"each route's highest saddle over the guest on its lowest site, eV": {"by vacancies": {"r²SCAN": 3.05, "PBEsol": 3.0, "RPBE": 2.7, "optB86b-vdW": 2.94}}}, "run_times": ["r²SCAN relaxation of the perfect supercell, in our DFT code (96 atoms): 91 s on 16 vCPUs (AMD EPYC).", "r²SCAN single points at the full cutoff, on the fine mesh with a search for lower electronic states, and on the coarse mesh, in our DFT code, 2 runs (96 atoms): 49 to 52 s each on one H100.", "single points in PBEsol, RPBE, optB86b-vdW, in our DFT code, 2 runs (96 atoms): 14 to 16 s each on one H100.", "relaxations of a reference crystal or molecule in each functional, in our DFT code, 4 runs (1 to 2 atoms): 13 to 30 s each on 8 vCPUs (AMD EPYC, Intel Xeon).", "a search for single sites' forms with the learned potential PET-MAD-S 1.6, which only proposes structures (96 atoms): 61 s on 4 vCPUs (Intel Xeon).", "r²SCAN relaxations of one site, in our DFT code (96 atoms): 195 s on 8 vCPUs (AMD EPYC)."]}